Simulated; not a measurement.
{"formula": "MnCrO3", "space_group": "P-1", "property": "lattice thermal conductivity", "of": {"temperature_K": 300}, "method": {"name": "the phonons' Boltzmann equation with three-phonon, four-phonon and isotope scattering but none by spins, and wave-like tunnelling between branches, on forces from r²SCAN+U", "program": "The DFT code, phono3py 4.13 and FourPhonon 1.3, with our own scripts for the force constants", "known_error": "In our test of r²SCAN near 300 K on 44 crystals that are bonded in three dimensions, it lay typically 13% above single crystals' measured values and 50% above polycrystals', and one in ten was off by a factor of 2. None of those was a metal or a magnet, or held hydrogen."}, "notes": ["The conductivity is a mean over directions, for the perfect lattice as it is at 0 K, whether or not that survives to this temperature.", "The force constants were fitted to the forces in 70 randomly displaced supercells, with Born charges found by perturbation theory with PBEsol+U, on the crystal as relaxed in that, with a U of 2.8 eV on Cr and 3.9 eV on Mn.", "The forces are those of the antiferromagnetic state that was calculated, at 0 K. Heat that the spins carry is left out, and so is their scattering of phonons. That scattering would lower the lattice's part, above all where the spins are disordered. In our test at 300 K, MnF₂, MnO and MnTe, and NiO and Fe₂O₃ with a U, came out at 0.7 to 1.4 times their measured conductivities, but Cr₂O₃ at 3.4 times.", "The strongest bonds set the cubic forces' share, which says little of a loosely held atom.", "The carriers' medians are weighted by the heat that each mode carries, and that of the free path needn't be the product of the other two. These medians follow whichever modes still carry the heat, so more scattering can raise them.", "Branches are counted from the lowest at each wavevector.", "The phonons' mesh has 891 wavevectors, and a listed mode's share of the heat is that of all its equivalent wavevectors together. The modes nearest Γ also stand for the longer waves that the mesh misses, so their shares, and those of the lowest frequencies, depend on the mesh.", "Tunnelling between branches is in the conductivity, and is left out of the shares of the heat and of the medians.", "The grains' walls are taken to scatter every phonon. The values by axis within one grain include tunnelling.", "The crystal is taken as perfectly ordered, and any mixing of its elements on one kind of site, as in a solid solution, would usually lower the conductivity, and greatly if their masses differ widely.", "An element's sites are numbered in the order in which the structure lists them.", "The heat capacity and the diffusivity too are the vibrations' alone.", "Wavevectors q are in the reciprocal axes of the conventional cell.", "The remaining notes are on the crystal's structure and ground state.", "In our tests on oxides, the gap in r²SCAN with a U missed measured ones by 0.5 eV on average, and was about as often too wide as too narrow.", "r²SCAN+U can choose the wrong magnetic order, or give one to a crystal that really has none.", "With a U, an order of the d orbitals can distort a crystal far more than it really does."], "caution": "The crystal's structure or ground state is in some doubt; see the notes after the results.", "values": {"conductivity_W_per_m_K": 24, "conductivity_by_axis_W_per_m_K": {"a": 24, "b": 24, "c": 28}, "principal_conductivities_W_per_m_K": [18, 26, 28], "isotopically_pure_conductivity_W_per_m_K": 24, "conductivity_in_100_nm_grains_W_per_m_K": 13, "conductivity_by_axis_within_one_100_nm_grain_W_per_m_K": {"a": 13, "b": 13, "c": 15}, "frequency_below_which_heat_is_carried_in_100_nm_grains_cm-1": {"50%": 136, "90%": 292}, "percent_of_heat_by_the_lowest_three_branches_in_100_nm_grains": 67, "lattice_thermal_diffusivity_mm2_per_s": 7.8, "isochoric_heat_capacity_MJ_per_m3_K": 3.05, "heat_carriers": {"median_free_path_nm": 77, "median_speed_km_per_s": 4.0, "median_lifetime_ps": 15, "percent_of_heat_capacity_that_carries_half_the_heat": 0.93}, "frequency_below_which_heat_is_carried_cm-1": {"50%": 98, "90%": 247}, "percent_of_heat_by_frequency_cm-1": {"0 to 50": 19, "50 to 100": 33, "100 to 150": 24, "150 to 200": 9, "200 to 250": 7, "250 to 300": 4, "300 to 350": 2, "over 350": 3}, "percent_of_heat_by_branch": {"1": 29, "2": 28, "3": 24, "4": 2, "5": 2, "6": 3, "7 to 30": 12}, "modes_that_carry_the_most_heat": [{"branch": 3, "at": "q = (0, 0, 1/9)", "equivalent_wavevectors": 2, "frequency_cm-1": 64, "speed_km_per_s": 8.0, "lifetime_ps": 70, "percent_of_heat": 3.3}, {"branch": 2, "at": "q = (1/11, 1/9, 1/9)", "equivalent_wavevectors": 2, "frequency_cm-1": 43, "speed_km_per_s": 4.5, "lifetime_ps": 180, "percent_of_heat": 2.6}, {"branch": 1, "at": "q = (1/11, 0, −1/9)", "equivalent_wavevectors": 2, "frequency_cm-1": 37, "speed_km_per_s": 4.0, "lifetime_ps": 220, "percent_of_heat": 2.3}, {"branch": 3, "at": "q = (1/11, 0, 0)", "equivalent_wavevectors": 2, "frequency_cm-1": 55, "speed_km_per_s": 7.6, "lifetime_ps": 60, "percent_of_heat": 2.2}, {"branch": 3, "at": "q = (0, 1/9, 1/9)", "equivalent_wavevectors": 2, "frequency_cm-1": 72, "speed_km_per_s": 8.1, "lifetime_ps": 44, "percent_of_heat": 2.1}, {"branch": 3, "at": "q = (1/11, 1/9, 0)", "equivalent_wavevectors": 2, "frequency_cm-1": 71, "speed_km_per_s": 8.1, "lifetime_ps": 43, "percent_of_heat": 2.1}, {"branch": 1, "at": "q = (0, 1/9, 0)", "equivalent_wavevectors": 2, "frequency_cm-1": 38, "speed_km_per_s": 3.9, "lifetime_ps": 160, "percent_of_heat": 1.6}, {"branch": 2, "at": "q = (0, 1/9, 0)", "equivalent_wavevectors": 2, "frequency_cm-1": 42, "speed_km_per_s": 4.3, "lifetime_ps": 120, "percent_of_heat": 1.5}], "heat_capacity_weighted_anharmonic_linewidth_percent_of_frequency": 0.83, "cubic_forces_at_classical_thermal_displacements_percent_of_harmonic": 14, "four_phonon_percent_of_heat_carrying_phonons_scattering": 4, "tunnelling_percent_of_conductivity": 1}, "structure": {"cell": {"a": 4.888, "b": 5.025, "c": 5.281, "alpha": 63.41, "beta": 89.2, "gamma": 62.83}, "sites": [["Mn", "2i", 0.1437, 0.2141, 0.4435], ["Cr", "2i", 0.3473, 0.8063, 0.037], ["O", "2i", 0.0512, 0.0017, 0.2532], ["O", "2i", 0.2695, 0.282, 0.7515], ["O", "2i", 0.4193, 0.3362, 0.2302]], "relaxed_in": "r²SCAN+U (U = 1.7 eV on Mn and 1 eV on Cr)", "starting_structure": "a calculated one from the Open Quantum Materials Database"}, "ground_state": {"method": "r²SCAN+U", "program": "dft", "energy_above_hull_meV_per_atom": 41, "magnetic_order": "antiferromagnetic", "kind_of_order_is_decided_in_this_method": false}, "notes_on_the_results": {"notes": ["The direction of the lowest principal value lies 23° from the normal to a and c.", "The conductivity would be 5% higher without four-phonon scattering, and 1% lower in the relaxation-time approximation.", "Our own correction for the longest sound waves, which phono3py's mesh samples poorly, gives 14% of the conductivity.", "By the fitted force constants, the lowest optical mode at Γ is 184 cm⁻¹, with 77% of its kinetic energy on Mn and 15% on O (10% on O3); and the lowest mode of the waves that double the cell, at q = (0, 1/2, 0), is 126 cm⁻¹, moving the atoms mostly along c, with 45% of its kinetic energy on Mn, 29% on Cr and 26% on O (10% on O1). A mode can be low because its atoms are heavy, so these shares needn't show which atom is held most loosely.", "A separate calculation of its harmonic spectrum, by frozen waves, found no imaginary mode at its own wavevectors.", "The remaining notes are on the crystal's structure and ground state.", "The crystal's relaxation began in space group R-3 with 10 atoms in the primitive cell, and didn't keep that symmetry.", "The magnetic order is undecided, since the states that were compared may fill their orbitals differently.", "Against the structure on which the magnetic orders were first compared, the lowest one's relaxation strains the crystal by up to 6.0% and shifts atoms by up to 0.13 Å."]}, "run_times": {"this_property": ["Drawing of randomly displaced supercells: 2 s on 4 vCPUs (AMD EPYC).", "r²SCAN+U single point, 74 runs (spin-polarised): from 24 s (60 atoms, 12 k-points) to 2.1 min (100 atoms, 18 k-points) on 16 vCPUs, summing to 61 min.", "PBEsol+U single point, 4 runs (20 atoms, spin-polarised): from 10 s (24 k-points, light settings) to 26 s (60 k-points) on 4 vCPUs (AMD EPYC), summing to 67 s.", "PBEsol+U single point, 2 runs (spin-polarised): 22 s (10 atoms, 392 k-points) and 25 s (20 atoms, 192 k-points) on 16 vCPUs (AMD EPYC).", "PBEsol+U search for the lowest filling of the orbitals, 2 runs (20 atoms, 18 k-points, spin-polarised, light settings): 14 to 15 s each on 4 vCPUs (AMD EPYC).", "PBEsol+U relaxation (20 atoms, 60 k-points, spin-polarised, 7 steps): 21 s on 16 vCPUs (AMD EPYC).", "PBEsol+U single point with band energies, 3 runs (10 atoms, 392 k-points, spin-polarised): from 20 s (bands at 323 k-points) to 23 s (bands at 45 k-points) on 16 vCPUs (AMD EPYC), summing to 66 s.", "PBEsol+U DFPT permittivity and Born charges with their ground state (10 atoms, 252 k-points, further k-points of its own for the field's response, spin-polarised): 48 s on 16 vCPUs (Intel Xeon).", "phono3py and FourPhonon, phonon Boltzmann transport with three-phonon scattering and randomly sampled four-phonon processes, after a fit of force constants to given forces (10 atoms, 891 three-phonon q-points): 10 min on 16 vCPUs (AMD EPYC).", "Together these used 20 vCPU-hours."]}}